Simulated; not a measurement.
{"formula": "Ca4Y3S8", "space_group": "C2/m", "property": "plasma frequency and Fermi velocity", "method": {"name": "r²SCAN", "program": "The DFT code and BoltzTraP2 26.3.1", "known_error": "In our tests on 28 metals, its plasma frequencies missed the measured ones by 13% in the median and were mostly too high, most of all in the magnets Fe and FeSn, at 1.7 and 2.6 times the measured."}, "notes": ["BoltzTraP2 interpolated the bands from 168 irreducible k-points. The sums over the Fermi surface are at 300 K, without spin–orbit coupling. The plasma frequency is Drude's, unscreened. All electrons are taken to have one mean free path λ, which isn't calculated. Correlations that make electrons heavier are left out."], "structure": {"cell": {"a": 11.134, "b": 11.19, "c": 7.902, "beta": 134.59}, "sites": [["Ca", "2a", 0, 0, 0], ["Ca", "2d", 0, 0.5, 0.5], ["Ca", "4e", 0.25, 0.25, 0], ["Y", "2b", 0, 0.5, 0], ["Y", "4f", 0.25, 0.25, 0.5], ["S", "4g", 0, 0.2519, 0], ["S", "4h", 0, 0.2514, 0.5], ["S", "4i", 0.2526, 0, 0.506], ["S", "4i", 0.259, 0, 0.0079]], "relaxed_in": "r²SCAN", "starting_structure": "a calculated one from the Alexandria database"}, "values": {"plasma_frequency_eV": 2.6, "rms_fermi_velocity_1e5_m_per_s": 6.0, "resistivity_times_mean_free_path_1e-16_ohm_m2": 44.6, "lowest_plasma_frequency_eV": 2.05, "highest_plasma_frequency_eV": 3.01, "resistivity_times_mean_free_path_along_best_axis_1e-16_ohm_m2": 33.7, "resistivity_times_mean_free_path_along_worst_axis_1e-16_ohm_m2": 62.7}, "ground_state": {"method": "r²SCAN", "program": "dft", "energy_above_hull_meV_per_atom": 51, "magnetic_order": "none"}, "notes_on_the_results": {"notes": ["The plasma frequency is 3.01 eV normal to the ab plane, 2.63 along b and 2.05 along a, with a root mean square of 2.60. On their own k-mesh, these sums have 0.17 states per eV and atom at the Fermi level.", "The resistivity times λ is 33.7 × 10⁻¹⁶ Ω m² normal to the ab plane, 46.3 along b and 62.7 along a, with a harmonic mean of 44.6."]}, "run_times": {"this_property": ["r²SCAN single point with band energies, 3 runs (15 atoms, 5×5×5 k-mesh): from 13 s (bands at 63 k-points) to 22 s (bands at 320 k-points) on 16 vCPUs (AMD EPYC), summing to 56 s.", "BoltzTraP2, band interpolation and Boltzmann transport, 2 runs (15 atoms, 3 bands): 4 s (168 irreducible k-points) and 5 s (63 irreducible k-points) on 4 vCPUs (AMD EPYC).", "Together these used 16 vCPU-minutes."]}}